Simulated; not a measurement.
{"film": "amorphous In–Ga–Zn oxide (In:Ga:Zn = 5:1:6)", "defect": "one added Cl", "series": "Added Cl atoms in amorphous In–Ga–Zn oxide (In:Ga:Zn = 5:1:6), from site to site", "method": "Plane-wave PAW DFT in our DFT code, at the one k-point (¼, ¼, ¼) and at the film's own fixed lattice. r²SCAN found the structures, with the middle of a smooth cutoff at 330 eV in the searches and then at 540 eV. HSE06, DD-PBE0 and HISS are single points at those structures, at 510 eV. DD-PBE0 has 1/ε∞ = 0.256 of exact exchange, by the film's calculated ε∞, and HISS is a double range-separated hybrid. An even number of electrons was relaxed without spin, and then tested for a lower magnetic state in r²SCAN, but not in the hybrids. \"HSE06, relaxed\" is no single point, but has each structure converged again in HSE06. At each charge DFT relaxed starting structures about the site. Where a first round of those gave a form of the wanted sort, with an even number of electrons, a learned potential proposed more. The lowest form of that sort was taken, which needn't be the lowest in the cell. Where hops were searched, it then settled, step by step, into any lower minimum that it reaches with its charge kept, either over less than 0.2 eV or, if that minimum is no hop away, by a way no higher than its lowest hop. The film wasn't annealed about it. Only the ion Cl⁻ was searched, between the film's atoms or in the place of an O that it pushes out. The first starts lay within about 3.5 Å of the chosen O, and were followed wherever they relaxed to. A formation energy has the Fermi level at the same method's conduction edge, counts Cl from ½Cl₂ at rest, and has Kumagai and Oba's correction for a charge's images. The edges are from a 2×2×2 mesh through Γ. Electrons that spread over more than a quarter of the atoms are the band's, and give no value. Atoms' charges and spins, lengths and harmonic wavenumbers are r²SCAN's, the last with all but the defect's own atoms held. A free energy adds the ideal gases, those atoms' modes and an O₂'s spin states, less the chosen O's three modes for each O of the film that those atoms include or replace, and no other change in the film's vibrations or edges. To see whether the glass itself had relaxed, each of r²SCAN's forms was undone and relaxed, which can miss a gain. A form one hop away wasn't, and may include one. It's the end of a hop that was recorded, and others may end lower. In, Ga and Zn count as bonded to O, F or N within 2.65, 2.35 and 2.5 Å, and to Cl within 0.35 more. Two anions are bonded within 2.1 Å, or 2.3 with Cl. A metal's count of O leaves out an added O₂. Its bond to O is broken or made if it passes that length by 0.15 Å on both sides. Coordinates are in Å from the middle of the defect's anions, or from the O that has most of a lone hole, as are a form's distances to the chosen site and to other forms. The film's change leaves out any atom that is added or taken out, with its bonds.", "film's_making": "The film is modelled by 7 cubic, periodic and stoichiometric cells of 162 atoms, with no surface and no hydrogen of their own. A learned potential cooled each from a melt, at 10 K/ps from 1,900 to 700 K, at no pressure. 1 more of this film's cells was dropped for beginning to crystallise. r²SCAN relaxed the cells to zero pressure, though a cube keeps a shear stress of about 1 GPa, and aged them: it put a vacancy (neutral, and +2) or a proton at each O, or a hydride beside each metal atom, relaxed, undid that and relaxed again, and kept any form that was over 0.04 eV lower with no O–O or metal–metal bond. A wider search can still find lower ones. A sputtered or ALD film isn't made so, and its structure may differ.", "known_errors": "At 30 sites of ten such defects in three compositions, r²SCAN's search was repeated with up to twice the starts and other random shakes. Of their 55 forms, 51 kept their energy within 0.05 eV. The other four differed by 0.3 to 0.5 eV (20 to 35% of r²SCAN's mean gap), two each way, so a search can miss a lower form. In cells four times as large, relaxed again in r²SCAN at the lower cutoff and with no new search, 55 formation energies moved by 0.13 eV, and 39 levels by 0.12 (root mean squares; both about 9% of that gap). Those of charged added O, of two holes and of two trapped electrons moved by up to 0.5. At the same structures, 16 r²SCAN levels differed in VASP by 0.04 eV, and 47 formation energies by 0.08 (root mean squares; 3 and 6% of that gap).", "lab_check": "No energy or level of this defect in an amorphous film was compared with a measurement, so those and their trends with composition are unchecked. In crystals, the enthalpies of making ZnCl₂, GaCl₃ and InCl₃ from their metals' oxides and Cl₂, with O₂ given off, were compared with measured ones, at 298 K and with r²SCAN's harmonic modes. HSE06's were 0.06 eV off for each Cl (a root mean square; 25% of these small enthalpies), within our bar of 0.2 eV, r²SCAN's 28%, DD-PBE0's 24% and HISS's 9%. HSE06's changes between metals were off by 12% of the measured changes, within our bar of 50%. None has dispersion, which would lower these open crystals, so errors may cancel there. HSE06's gap of amorphous InGaZnO₄ is 21% under measured ones, and DD-PBE0's and HISS's are 8 to 9% over.", "cell": {"atoms": "In30 Ga6 Zn36 O90", "side_Å": 12.73, "film's_density_g/cm³": 6.14}, "site": "cell 7, site 121, an O that was chosen at random, apart from its cell's others", "cell's_gap_eV": {"r²SCAN": 1.12, "HSE06": 2.21, "DD-PBE0": 2.95, "HISS": 3.11, "HSE06, relaxed": 2.25}, "calculated_static_permittivity_in_the_correction": 13.6, "charges": [{"charge": "−1", "starting_structures": "45", "it_is": "a chloride ion", "its_anions": [{"atom": "Cl", "its_metals_(and_how_many_O_each_has)": "Zn at 2.31 Å (3 O), Zn at 2.37 Å (4 O), In at 2.98 Å (5 O)", "Bader_charge_e": -0.66}], "from_the_chosen_site_Å": 3.23, "film's_change": {"furthest_move": "O by 0.62 Å", "move_over_0.5_Å": "1 O and 1 In", "bonds_broken": "1 In–O", "bonds_made": "1 In–O and 1 Zn–O"}, "atoms_within_3.5_Å_xyz": "Cl 0.00 0.00 0.00; Zn 1.77 1.25 -0.81; Zn 0.51 1.28 1.93; O -1.93 -1.57 1.28; O 1.00 -0.34 -2.77; In -0.93 -1.18 -2.58; O 1.10 2.84 0.24; In -0.51 -3.02 0.70; O -0.44 -2.79 -1.45; O -1.28 2.23 1.88; O 3.17 0.27 0.03; O 1.44 -2.29 1.74; O -1.30 2.59 -1.59; O 0.10 0.01 3.42; Zn 2.98 -1.59 0.78; Ga -3.30 -1.13 0.14", "its_own_atoms'_wavenumbers_cm⁻¹": [273, 221, 124], "formation_energy_eV": {"r²SCAN": -0.8, "HSE06": -0.66, "DD-PBE0": -1.02, "HISS": -1.23, "HSE06, relaxed": -0.69}, "of_which_the_images'_correction_in_r²SCAN_eV": 0.11, "to_add_for_a_free_energy_eV": {"against": "1 bar of Cl₂", "100 °C": 0.34}}], "note_on_the_runs": "A run of rough relaxations has up to four, with the time of all and the steps of the longest.", "run_times": ["rough r²SCAN relaxations of a search, in our DFT code, 13 runs (162 to 163 atoms): 98 to 1,215 s each on 4 vCPUs (AMD EPYC, Intel Xeon).", "relaxations with a learned potential, and not DFT (163 atoms): 8 s on one shared H100.", "r²SCAN relaxation and single point, in our DFT code, 2 runs (162 to 163 atoms): 220 to 894 s each on 8 vCPUs (AMD EPYC, Intel Xeon).", "single points in HSE06, DD-PBE0, HISS, with the search for lower states, in our DFT code (163 atoms): 72 s on one H100.", "HSE06 relaxation and single point, in our DFT code (163 atoms): 31 s on one H100.", "r²SCAN force constants by finite differences, in our DFT code, 2 runs (162 to 163 atoms): 223 to 363 s each on 8 vCPUs (AMD EPYC, Intel Xeon).", "the molecule Cl₂ in each method, with its modes, in our DFT code (2 atoms): 152 s on 8 vCPUs (AMD EPYC).", "rough r²SCAN relaxations of a search, in our DFT code (162 atoms): 50 s on 8 vCPUs (AMD EPYC).", "r²SCAN relaxation and single point, in our DFT code (162 atoms): 15 s on one H200.", "single points in HSE06, DD-PBE0, HISS, with the search for lower states, in our DFT code (162 atoms): 44 s on one H200.", "HSE06 relaxation and single point, in our DFT code (162 atoms): 24 s on one H200.", "single points in r²SCAN, HSE06, DD-PBE0, HISS, with the search for lower states, in our DFT code (162 atoms): 116 s on one H200.", "single points in HSE06, with the search for lower states, in our DFT code (162 atoms): 35 s on one H200."]}